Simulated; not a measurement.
{"formula": "BaMg5As4", "space_group": "P-3m1", "property": "point defect", "of": {"defect": "Se on As's site", "site": ["As", "2d", "1/3", "2/3", 0.8507]}, "method": {"name": "HSE06 supercell at one k-point, with the atoms held where r²SCAN left them after a search in PBEsol, and corrected for its size", "program": "VASP 6.6.1, with our DFT code for the band gap and the permittivities, and pydefect 0.10.1 for the correction"}, "notes": ["Charges from +1 to −1 were calculated, in a supercell of 70 atoms whose images lie 11.6 Å apart. There, at one mean-value k-point, away from Γ, VASP relaxed eleven defect structures with PBEsol, and then, with r²SCAN, the best at each charge that the defect held. A relaxation stops, often at its first step in the second functional, once it is predicted to gain under 4 meV more in the first or 8 meV in the second, and that gain is counted. One that runs out of steps may have up to 50 meV left. The size correction (after Kumagai and Oba) uses a static permittivity of 19.5 to 19.7 by axis. Of two sites it is on the one that is lowest at a charge of +1, by 0.08 eV in PBEsol. Its other charges were started only there, and on another site its levels may differ.", "Only the nearest neighbours are listed, so longer bonds may be left out.", "A shallow level's depth isn't the hybrid's own, since the model takes its mass and permittivity from the study in r²SCAN.", "The remaining notes are on the crystal's structure and ground state.", "The gap in r²SCAN is typically 20 to 30% too narrow, by our tests."], "caution": "Some of these results are doubtful; see the notes after them.", "structure": {"cell": {"a": 4.373, "c": 14.499}, "sites": [["Ba", "1a", 0, 0, 0], ["Mg", "1b", 0, 0, 0.5], ["Mg", "2d", "1/3", "2/3", 0.2051], ["Mg", "2d", "1/3", "2/3", 0.6627], ["As", "2d", "1/3", "2/3", 0.3931], ["As", "2d", "1/3", "2/3", 0.8507]], "relaxed_in": "r²SCAN", "starting_structure": "a calculated one, made by putting other elements into a structure from the Materials Project or the Crystallography Open Database and relaxing it with the learned potential PET-OMat"}, "values": {"host_band_gap_eV": 1.38, "stable_charges": [1, 0], "transition_levels": [{"charges": "+1/0", "above_valence_band_eV": 1.37, "below_conduction_band_eV": 0.02, "kind": "shallow donor"}]}, "ground_state": {"method": "r²SCAN", "program": "our DFT code", "energy_above_hull_meV_per_atom": 27, "magnetic_order": "none"}, "notes_on_the_results": {"notes": ["VASP then ran HSE06 on two of the defect's structures and on the perfect cell, with the atoms held. Those are the states that were stable in r²SCAN or might become so, and the hybrid hasn't tested any other charge. The valence-band top is the perfect cell's highest level, moved by r²SCAN's step from its k-point to the true top, and the gap of 1.4 eV is HSE06's by our DFT code.", "As the Fermi level rises through the gap, the defect's charge goes from +1 to 0. (+1/0) is shallow: no deeper state of its electron was found, and a hydrogen-like model with a calculated band mass of 0.44 free-electron masses binds it by roughly 0.016 eV. No negative state was found to be stable in the gap.", "Counting from the valence-band top, the study from r²SCAN's energies, in the same gap, has (+1/0) shallow, about 0.016 eV from the conduction-band bottom by a hydrogen-like model.", "At a charge of +1, it has 4 Mg at 2.70 to 2.80 Å and 3 Ba at 3.44 Å, where As had 4 Mg at 2.65 to 2.72 Å and 3 Ba at 3.33 Å.", "In HSE06 some of the charge is in a band at a charge of 0, so that state is left out.", "At a charge of −1 the extra electrons spread widely from each of the search's usual starting structures that settled in PBEsol, whose conduction band lies too low. So four distorted starting structures were relaxed again at a k-point where that band lies 0.54 eV higher. None gave a settled structure with those electrons localised in the gap. A DX centre isn't ruled out.", "These further numbers aren't settled. A state at a charge of 0 isn't counted, since some of the charge is in a band. If it is counted, then by HSE06's own states, at +1 and 0, (+1/0) lies 0.04 eV below the conduction-band bottom. The energy of so spread an electron depends on the cell. At its one k-point, the perfect crystal's lowest empty level lies 0.17 eV above the conduction-band bottom, and the electron gains up to 0.08 eV by exchange with itself."], "on_the_method": {"known_error": "Twenty donors' levels were 0.13 eV from measured ones on average, but the eight deeper than 0.1 eV were 0.3 off and the worst 1.2."}}, "run_times": {"this_property": ["Our DFT code, r²SCAN single point (10 atoms, 54 k-points): 6 s on 4 vCPUs (AMD EPYC).", "Our DFT code, HSE06 single point with band energies (10 atoms, 72 k-points, bands at 1 k-point): 47 s on 16 vCPUs (AMD EPYC).", "Our DFT code, r²SCAN single point with band energies (10 atoms, 98 k-points, bands at 4 k-points): 7 s on 4 vCPUs (AMD EPYC).", "Our DFT code, r²SCAN DFPT Γ-point phonons, permittivity and Born charges with their ground state (10 atoms, 72 k-points, 300-point k-mesh for the density and further k-points of its own for the field's response): 47 s on 16 vCPUs (AMD EPYC).", "pydefect, finite-size charge corrections, 11 runs: 1 to 3 s each on 4 vCPUs, summing to 23 s.", "Its runs, timed or not, include those on the perfect crystal, and the semilocal search for the defect's structures."]}}